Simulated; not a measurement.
{"formula": "Sr2Ni3N2", "space_group": "Cmce", "property": "electric field gradients and quadrupole couplings", "method": {"name": "r²SCAN", "program": "our DFT code", "known_error": "In our tests on 74 crystals, none a known magnet or with a U, 83 quadrupole couplings lay typically 10% from the measured ones, but small ones can be far off, and in four salts with nearly degenerate d orbitals Fe's Mössbauer splittings were mostly 1.6 to 3 times too large."}, "notes": ["The gradients are for atoms at rest. Vzz is the tensor's principal value of largest size. A coupling is the size of eQVzz/h, for the isotope's tabulated quadrupole moment Q (Stone, IAEA, INDC(NDS)-0833, 2021). A site's number counts its element's sites in the structure's order.", "The gradients are those of the magnetic state, whose order, uneven filling of the orbitals or slight distortion can give a site a gradient or an asymmetry that the structure's symmetry forbids. Where it makes a site's atoms differ, the largest is given. An NQR line leaves out the hyperfine field of that order, which would split it.", "The remaining notes are on the crystal's structure and ground state.", "r²SCAN can give a metal moments that are too large, or that the real one lacks, and can choose the wrong order."], "caution": "Some of these results are doubtful; see the notes after them.", "structure": {"cell": {"a": 7.092, "b": 9.673, "c": 7.078}, "sites": [["Sr", "8f", 0, 0.1703, 0.4074], ["Ni", "4a", 0, 0, 0], ["Ni", "8e", 0.25, 0.422, 0.25], ["N", "8f", 0, 0.0743, 0.7574]], "relaxed_in": "r²SCAN", "starting_structure": "a guess, made by putting other elements into another crystal's structure, and relaxing or resizing it with learned potentials"}, "values": {"sites": {"Sr": {"Vzz_1e21_V_per_m2": -7.72, "asymmetry": 0.86, "isotope": "87Sr", "quadrupole_coupling_size_MHz": 57.0, "highest_NQR_line_MHz": 8.9}, "Ni1": {"Vzz_1e21_V_per_m2": -3.29, "asymmetry": 0.67, "isotope": "61Ni", "quadrupole_coupling_size_MHz": 12.9, "highest_NQR_line_MHz": 6.9}, "Ni2": {"Vzz_1e21_V_per_m2": -3.56, "asymmetry": 0.97, "isotope": "61Ni", "quadrupole_coupling_size_MHz": 14.0, "highest_NQR_line_MHz": 8.0}, "N": {"Vzz_1e21_V_per_m2": 2.03, "asymmetry": 0.78, "Vzz_axis": "at 89° to its shortest bond (to Ni)", "isotope": "14N", "quadrupole_coupling_size_MHz": 1.0, "highest_NQR_line_MHz": 0.947}}}, "ground_state": {"method": "r²SCAN", "program": "our DFT code", "energy_above_hull_meV_per_atom": 22, "magnetic_order": "antiferromagnetic", "kind_of_order_is_decided_in_this_method": false}, "notes_on_the_results": {"notes": ["By Löwdin's projections, N's p orbital along the axis of Vzz holds 1.42 electrons, and the two across it 1.47 each on average. These counts move charge from anions to cations, so they compare only between sites with like neighbours, and to about 0.03 electron. In our tests an imbalance of under 0.2 electron followed the gradient poorly.", "The gradient at Ni1 and Ni2 is less sure than the known error says. In our repeats of gradients over 0.3 × 10²¹ V/m² that passed our other checks, our DFT code's and VASP's sizes differed by over a quarter at 17 of 48 sites of Ni and 12 of 44 of Ir, against 4% of all others.", "At Sr, Ni1 and Ni2, a coarser mesh of k-points may change the gradient by up to a quarter, or by 0.04 × 10²¹ V/m² where it is small.", "Where the asymmetry is near 1, Vzz's sign and axis say little.", "The remaining notes are on the crystal's structure and ground state.", "The crystal's relaxation began in space group Aea2 with 14 atoms in the primitive cell, and ended within 0.03 Å of the higher symmetry of space group Cmce.", "The magnetic order is undecided, since the lowest states are too close to rank with confidence.", "Without a U, r²SCAN may turn an insulating nitride with moments into a metal: in our tests HSE06 opened a gap of over 0.3 eV in 12 of 40 such metals."]}, "run_times": {"this_property": ["Our DFT code, r²SCAN single point with electric field gradients, 2 runs (28 atoms, spin-polarised): 39 s (96 k-points) and 81 s (200 k-points) on 16 vCPUs (AMD EPYC).", "Our DFT code, r²SCAN single point (28 atoms, 192 k-points, spin-polarised): 89 s on 16 vCPUs (AMD EPYC).", "Together these used 56 vCPU-minutes."]}}